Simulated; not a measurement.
{"formula": "HfC", "space_group": "Fm-3m", "property": "a first look at the mean thermal expansion and, from orthorhombic up, each axis's", "method": {"name": "quasi-harmonic phonons in a learned potential, starting from the crystal as relaxed in r²SCAN", "program": "the learned potential PET-MAD", "settings": {"potential": "PET-MAD"}, "run_in": "PET-MAD", "by_quantity": ["bulk modulus: PET-MAD, Reuss's bound at 300 K, on a structure that the potential relaxed and DFT didn't", "Grüneisen parameter, linear thermal expansion: PET-MAD, quasi-harmonic to first order, on a structure that the potential relaxed and DFT didn't, at 300 K", "heat capacity: PET-MAD, quasi-harmonic to first order, at constant pressure, on a structure that the potential relaxed and DFT didn't, at 300 K", "mean linear thermal expansion: PET-MAD, quasi-harmonic to first order, on a structure that the potential relaxed and DFT didn't"], "in_general": "The potential, not DFT, relaxes the crystal, whose phonons are calculated with it pulled and pushed. Grüneisen's relation gives the expansion, at the volume of 0 K. A potential's phonons can change erratically with strain. Which axis expands most is often wrong. The potential gives the forces and stresses. Our own scripts relax the crystal and take its compliance and force constants by finite differences, phonopy interpolates those, and the scripts sum over the modes.", "caveats": ["This first-order formula was chosen here over the full quasi-harmonic one because it matched measured expansions better, and this crystal may have been among those compared."]}, "values": {"mean_linear_thermal_expansion_at_300_K_by_a_learned_potential_in_10⁻⁶/K": 6.9, "mean_linear_thermal_expansion_from_300_to_1000_K_by_a_learned_potential_in_10⁻⁶/K": 8.0, "mean_Grüneisen_parameter_at_300_K_by_a_learned_potential": 1.74, "thermal_pressure_coefficient_at_300_K_by_a_learned_potential_in_MPa/K": 4.44, "Reuss_bulk_modulus_at_300_K_by_a_learned_potential_in_GPa": "212.3 (and 218.7 at 0 K without vibrations)", "heat_capacity_at_constant_pressure_at_300_K_by_a_learned_potential_in_J/(K·mol_of_atoms)": 19.6, "thermal_expansion_along_a_at_300_K_by_a_learned_potential_in_10⁻⁶/K": 6.9, "thermal_expansion_along_b_at_300_K_by_a_learned_potential_in_10⁻⁶/K": 6.9, "thermal_expansion_along_c_at_300_K_by_a_learned_potential_in_10⁻⁶/K": 6.9}, "structure": {"cell": {"a": 4.641}, "sites": [["Hf", "4a", 0, 0, 0], ["C", "4b", 0.5, 0.5, 0.5]], "relaxed_in": "r²SCAN", "starting_structure": "a calculated one from the Materials Project"}, "notes_on_the_results": {"notes": ["Thermal expansion, quasi-harmonic to first order, in the learned potential PET-MAD, which learned r²SCAN. The potential itself relaxed the crystal, to 12.49 Å³ per atom, and every value here is for that structure, which DFT didn't relax. The phonons are on a dense mesh, with the crystal pulled and pushed a little. It leaves out electrons, spins, defects, melting and other changes of phase, and any anharmonicity beyond the modes' shift with strain.", "At 300 K the mean linear coefficient is 6.9 × 10⁻⁶/K. The mean coefficient is 3.5 at 100 K, 5.7 at 200 K, 7.5 at 400 K, 7.9 at 500 K, 8.2 at 700 K, 8.4 at 1000 K and 8.5 at 1300 K, and averages 8.0 from 300 to 1000 K. The modes and the stiffness are kept as at 0 K, so a real crystal's coefficient usually rises further when hot.", "At 300 K the coefficient is the mean Grüneisen parameter, 1.74, times the heat capacity, 2.56 J/(K cm³), over three times the bulk modulus, 214.8 GPa by Reuss's bound, all at the volume that zero-point motion gives at 0 K. The first two multiply to the thermal pressure coefficient, by which the pressure rises at fixed volume: 4.44 MPa/K.", "The lower half of the modes, at 143 cm⁻¹ on average and with 99% of their kinetic energy on Hf, have a Grüneisen parameter of 1.84, and add 4.5 × 10⁻⁶/K to the mean coefficient. For the upper half (535 cm⁻¹, 99% on C) those are 1.56 and 2.4.", "Zero-point motion changes the static crystal's volume by +0.59%, and warming to 300 K by a further +0.38%. That takes the bulk modulus from the static crystal's 218.7 GPa to 212.3. The heat capacity at 300 K is 19.4 J/(K·mol of atoms) at constant volume, and 19.6 at constant pressure."]}, "run_times": {"this_calculation": ["The learned potential PET-MAD, relaxation (2 atoms): 10 s on 4 vCPUs (AMD EPYC).", "The learned potential PET-MAD, relaxation, and quasi-harmonic phonons in supercells (2-atom unit cell): 36 s on 4 vCPUs (AMD EPYC).", "Together these used 3.1 vCPU-minutes."]}}